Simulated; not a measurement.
{"formula": "Y8Si3Te3Se", "space_group": "R-3m", "property": "orbital make-up of the electronic states", "method": {"name": "r²SCAN+rVV10, with Löwdin's projections of the states", "program": "our DFT code", "known_error": "In our tests on 61 crystals, our DFT code and VASP agreed within 0.05 eV on a centre and 1 point on a share nine times in ten, but another choice of orbitals often changes a share by 10 to 60% of itself, and typically moves a centre by 0.1 eV, or by 0.3 for an early metal's d and 0.7 for a metal's p."}, "notes": ["Our DFT code projects the states on free atoms' orbitals, made orthogonal by Löwdin's method, and our own script averages over energy, so counts and shares are approximate.", "A shell's centre is the mean energy of the middle 80% of its filled states, over all its element's atoms, and its marks are the means around their 10% and 90% points. Its count includes its share of the bonds, so a formally empty shell has one too.", "Energies are from the Fermi level, and states are counted down to −17 eV. A shell may have gaps between its marks, so its centre is a mean and needn't be a level. Weight in a distant band can pull a mark far out, and the centre too.", "Densities of states are of both spins, and are converged to about 5%, except beside narrow peaks and in dips. Those at the Fermi level are averaged over about 0.1 eV, so beside a steep edge they take in its tail.", "The rest of the states lies in shells that aren't named, such as most elements' outer s, or in no orbital, as between the atoms. Most metals' empty p shells aren't projected on, so their neighbours' counts and shares take in part of that weight.", "The d shell of Y is wide enough to take in part of the neighbours' states, so its weight in the filled states and at the Fermi level can be too high.", "These states are calculated without spin–orbit coupling, which would split Se 4p and Te 5p."], "structure": {"cell": {"a": 8.351, "c": 20.799}, "sites": [["Y", "6c", 0, 0, 0.2397], ["Y", "18h", 0.16, 0.84, 0.0914], ["Si", "9d", 0.5, 0, 0.5], ["Te", "9e", 0.5, 0, 0], ["Se", "3b", 0, 0, 0.5]], "relaxed_in": "r²SCAN+rVV10", "starting_structure": "a calculated one from the Alexandria database"}, "values": {"filled_shells": {"Y 4d": {"electrons_per_atom": 2.0, "centre_eV": -2.59, "lower_mark_eV": null, "upper_mark_eV": -0.4}, "Si 3p": {"electrons_per_atom": 3.3, "centre_eV": -1.83, "lower_mark_eV": -3.2, "upper_mark_eV": -1.1}, "Te 5s": {"electrons_per_atom": 1.6, "centre_eV": -12.25, "lower_mark_eV": -12.5, "upper_mark_eV": -11.6}, "Te 5p": {"electrons_per_atom": 4.5, "centre_eV": -3.91, "lower_mark_eV": -5.0, "upper_mark_eV": -2.5}, "Se 4p": {"electrons_per_atom": 4.7, "centre_eV": -4.55, "lower_mark_eV": -5.2, "upper_mark_eV": -3.4}}, "states_at_the_fermi_level_per_eV_per_atom": 0.37, "mean_states_per_eV_per_atom_in_ranges_from_the_fermi_level": {"−1.5 to 0 eV": 0.41, "−0.3 to 0 eV": 0.32, "0 to 0.3 eV": 0.39, "0 to 1.5 eV": 0.49}, "shares_at_the_fermi_level_percent": {"Y 4d": 85, "Si 3p": 6, "Te 5p": 3, "the rest": 6}, "states_at_the_fermi_level_per_eV_per_atom_of_its_element": {"Y 4d": 0.59, "Si 3p": 0.1, "Te 5s": 0.002, "Te 5p": 0.059, "Se 4p": 0.017}}, "ground_state": {"method": "r²SCAN+rVV10", "program": "our DFT code", "energy_above_hull_meV_per_atom": 72, "magnetic_order": "none"}, "notes_on_the_results": {"notes": ["Part of Y 4d lies far down, among the s bands, which pull its lower mark down to −7.3 eV, so that isn't given as a value.", "Within 1.5 eV of the Fermi level the density of states, per eV and atom and averaged over about 0.1 eV, is highest (1.00) at the lower end of that range. Within 1.5 eV of the Fermi level it is lowest (0.19) at −0.80 eV."]}, "run_times": {"this_property": ["Our DFT code, r²SCAN+rVV10 single point with density of states (15 atoms, 5×5×5 k-mesh, 10×10×10 k-mesh for the density of states): 38 s on 16 vCPUs (AMD EPYC)."]}}